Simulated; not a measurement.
{"formula": "Pd2In2Sn", "space_group": "Pmmn", "property": "plasma frequency and Fermi velocity", "method": {"name": "r²SCAN", "program": "The DFT code and BoltzTraP2 26.3.1", "known_error": "In our tests on 28 metals, its plasma frequencies missed the measured ones by 13% in the median and were mostly too high, most of all in the magnets Fe and FeSn, at 1.7 and 2.6 times the measured."}, "notes": ["BoltzTraP2 interpolated the bands from 3150 irreducible k-points. The sums over the Fermi surface are at 300 K, without spin–orbit coupling. The plasma frequency is Drude's, unscreened. All electrons are taken to have one mean free path λ, which isn't calculated. Correlations that make electrons heavier are left out."], "values": {"plasma_frequency_eV": 5.79, "rms_fermi_velocity_1e5_m_per_s": 9.68, "resistivity_times_mean_free_path_1e-16_ohm_m2": 14.7, "lowest_plasma_frequency_eV": 4.6, "highest_plasma_frequency_eV": 6.32, "resistivity_times_mean_free_path_along_best_axis_1e-16_ohm_m2": 12.4, "resistivity_times_mean_free_path_along_worst_axis_1e-16_ohm_m2": 22.3}, "structure": {"origin_choice": 2, "cell": {"a": 4.568, "b": 4.59, "c": 9.704}, "sites": [["Pd", "2a", 0.25, 0.25, 0.0018], ["Pd", "2a", 0.25, 0.25, 0.6664], ["In", "2b", 0.25, 0.75, 0.502], ["In", "2b", 0.25, 0.75, 0.8243], ["Sn", "2b", 0.25, 0.75, 0.1729]], "relaxed_in": "r²SCAN", "starting_structure": "a calculated one from the Alexandria database"}, "ground_state": {"method": "r²SCAN", "program": "dft", "energy_above_hull_meV_per_atom": 50, "magnetic_order": "none"}, "notes_on_the_results": {"notes": ["The plasma frequency is 6.32 eV along a, 6.27 along b and 4.60 along c, with a root mean square of 5.79. On their own k-mesh, these sums have 0.28 states per eV and atom at the Fermi level.", "The resistivity times λ is 12.4 × 10⁻¹⁶ Ω m² along a, 12.6 along b and 22.3 along c, with a harmonic mean of 14.7."]}, "run_times": {"this_property": ["r²SCAN single point with band energies, 11 runs (10 atoms, 216 k-points): from 9 s (bands at 75 k-points) to 35 s (bands at 1,200 k-points) on 16 vCPUs (AMD EPYC), summing to 4.1 min.", "BoltzTraP2, band interpolation and Boltzmann transport, 5 runs (10 atoms): from 12 s (7 bands, 75 irreducible k-points) to 92 s (8 bands, 3,150 irreducible k-points) on 4 vCPUs (AMD EPYC), summing to 2.7 min.", "Together these used 77 vCPU-minutes."]}}